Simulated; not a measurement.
{"fragment": "Al(acac)(CH3)", "formula": "AlC6H10O2", "covered_by": "O*, 16 in the cell, or 10.9 a nm²", "abbreviations": {"acac": "acetylacetonate, C5H7O2"}, "face": "θ-CuAl₂(001)", "about": "Part of a network of reactions for the thermal atomic layer deposition of CuAl2 on itself. The slab was cut from the crystal at rev-vdW-DF2's lattice (a = 6.044, c = 4.870 Å), and is 7.1 Å thick, with its lowest 55% of atoms held and Al outermost. In rev-vdW-DF2 it had the lowest surface energy of 29 endings of 9 low-index faces that aren't polar, each in its smallest cell, at chemical potentials midway between those of the film's equilibria with its two neighbouring solids. In rev-vdW-DF2's tests of this slab with Cl, CO and an adatom, a finer k-mesh than the energies' moved an energy of adsorption by up to 0.07 eV (5.8%), a wider cell (where the site was the same) by 0.02 eV (1.8%), and more held layers by 0.10 eV (8.0%), where the percentages are of those energies' mean size. The film is taken to be this form of the crystal, though it may grow in another, or be amorphous.", "method": "Plane-wave PAW DFT in our DFT code. rev-vdW-DF2 made the structures and vibrations, from starts that learned potentials proposed, and r²SCAN+rVV10, optB88-vdW and RPBE are single points on those structures. optB88-vdW is close kin to rev-vdW-DF2, so their agreement shows little. RPBE has no dispersion, so it binds large fragments too weakly, to the slab and to each other. A star marks what is adsorbed. Energies are electronic, with no zero-point energy unless they say so. PET-MAD ran with D3 dispersion. The slab is Al64Cu24, with its lowest 48 atoms held, in a cell of 1.46 nm² by 25 Å, with a dipole correction. Its k-mesh is 3×3 for structures and 3×3 for energies, which are extrapolated from a Gaussian smearing of 0.2 eV. Each energy had a search for lower electronic states. rev-vdW-DF2's also tested for a magnet, and the other methods have spin only where it found one. In a bond or a structure the slab's atoms are marked (s) and the layer's (l), and z is from the slab's highest atom under the layer alone. Atoms count as bonded within 1.22 times the sum of their covalent radii plus 0.1 Å, and hollows of different stacking aren't told apart. Wavenumbers are with the slab held still, so by the reduced mass the stretch of a bond to one of its atoms is too low, by up to about half where that atom is much the lighter. The layer is held still too, so the stretch of a heavy atom's bond to one of its light atoms can be several times too low. The layer's copies are spectators, and whatever the equation names is added to them. Every structure has that same count, which stay whole on the slab but are arranged anew, and its energy is taken against the layer alone, as its own search arranged it, which needn't be the lowest way. What is added can squeeze the spectators into the rest of a small cell, which can cost more than on a wide face at this coverage. Only a metal atom that is added, bare or in a complex, may bond to spectators, and not if one of its ligands is their like. Any other bond to one counts as another species, and so as another step. Whether such a layer would form, or last at a process's temperature, isn't tested here.", "the_layer_alone_in_rev-vdW-DF2": {"copies_by_their_bonds": {"O to 3 Al": 11, "O to 2 Al": 4, "O to 2 Al and 1 Cu": 1}, "it_rebuilds_the_face": "It moves atoms of the slab by up to about 1.8 Å."}, "known_errors": ["Against 9 binding energies of H, O and small molecules on Ru, Rh and Ir, derived from measurements, the mean absolute error was 0.33 eV (29% of the mean size) in rev-vdW-DF2, 0.49 (43%) in r²SCAN+rVV10, 0.33 (29%) in optB88-vdW and 0.29 (25%) in RPBE. In rev-vdW-DF2, all of them were too strong. RPBE's error is mostly that of NH₃ and two alkanes, which it binds too weakly or not at all. In rev-vdW-DF2, 7 differences between them of over 0.2 eV (0.61 on average) were 25% off, and 100% had the right sign. So rev-vdW-DF2 missed our pass mark (0.2 eV and 25%, with differences under 50% off and 85% right in sign). Trends between faces are barely tested. No measured case had a halogen, a precursor or a large ligand, or was on Mo or a compound.", "In all 26 whole reactions that were checked against tabulated enthalpies (of metal halides, carbonyls and RuO₄), all four methods put the way from the gaseous precursor to the film too far uphill, by a mean 1.6 to 1.9 eV a molecule (47% to 57% of the mean size). Their spread doesn't show this error, and how it's shared among the steps is unknown.", "That check is of clean faces. Among spectators only two values were checked, water's binding among O on Ru and CO's barrier to burning among O on Rh (with 0.44 of a layer, against the measured 0.5), and the mean absolute error was 0.18 eV (20% of the mean size) in rev-vdW-DF2, 0.33 (37%) in r²SCAN+rVV10, 0.18 (21%) in optB88-vdW and 0.27 (30%) in RPBE. These are too few for a pass.", "A lower arrangement may exist. A fragment that is no step's reactant has seldom had such a start.", "Of 161 random states and tops on covered faces, a search twice as long from another seed found one lower by over 0.1 eV for 29 (18%), by 1.12 eV at most, and only a higher one for 25. It found one for 1 of the 2 that had none.", "In 14 random cases with no spin in the narrower cells, VASP's r²SCAN+rVV10 gave the saddles' heights over their two ends within 0.008 eV of this program's on average (1.0% of their mean size), and 0.04 eV at worst."], "search": "The learned potential PET-MAD relaxed 64 starts, and then 96 changes to the lowest. Some were set aside, as two spectators came within bonding distance (3 starts); it broke up (2 starts); it bonded to a spectator (1 start). Another learned potential relaxed the lowest again. DFT relaxed 5 of the proposed structures.", "reaction": "Al(solid) + 6 CH4(g) + 2 H2O(g) → Al(acac)(CH3)* + 9 H2(g)", "its_energy_eV": {"covered": {"rev-vdW-DF2": 2.36, "r²SCAN+rVV10": 2.86, "optB88-vdW": 1.88, "RPBE": 4.5, "range": "2.62 eV, 90% of their mean size (0.98 eV without RPBE)", "signs": "agree"}, "clean": {"rev-vdW-DF2": 2.39, "r²SCAN+rVV10": 2.96, "optB88-vdW": 1.91, "RPBE": 4.8}}, "rise_from_the_clean_face_eV": {"rev-vdW-DF2": -0.04, "r²SCAN+rVV10": -0.09, "optB88-vdW": -0.04, "RPBE": -0.3, "range": "0.26 eV, 221% of their mean size (0.05 eV without RPBE)", "signs": "agree"}, "in_rev-vdW-DF2": {"bonded": "no bond to the slab; Al to a spectator's O", "bonded_on_the_clean_face": "Al to 3 Al; C to 1 Al; O to 1 Al (×2)", "bonds_to_the_slab_Å": "none, and the nearest contact is 3.12 Å", "own_bonds_Å": {"Al1–C2": 1.94, "C6–C10": 1.49, "Al1–O11": 1.82, "C10–O11": 1.3, "C10–C12": 1.41, "C12–C14": 1.4, "C14–C15": 1.5, "Al1–O19": 1.82, "C14–O19": 1.3}, "bader_charge_e": 0.85, "bader_charges_e": {"Al1": 2.46, "C2": -0.73, "C6": 0.01, "C10": 0.73, "O11": -1.3, "C12": -0.04, "C14": 0.72, "C15": 0.02, "O19": -1.3}, "work_function_eV": {"the_layer_alone": 4.63, "with_it": 3.83}, "wavenumbers_cm-1": "30 39 44 64 88 97 104 125 140 141 162 180 187 266 308 368 404 413 510 538 609 642 657 664 685 714 796 934 940 1000 1006 1014 1019 1184 1202 1284 1344 1349 1369 1403 1405 1408 1412 1431 1433 1526 1538 2931 2944 2946 2997 3000 3010 3012 3055 3056 3120", "to_the_nearest_spectators_Å": ["Al1–O(l) 1.80", "H17–O(l) 2.83", "H8–O(l) 2.83"], "structure_Å": "Al1 0.00 0.00 2.15; C2 1.58 -0.57 3.12; H3 1.44 -0.55 4.22; H4 1.86 -1.59 2.84; H5 2.44 0.08 2.89; C6 -3.80 -1.38 3.00; H7 -3.66 -2.31 2.45; H8 -4.79 -0.95 2.77; H9 -3.78 -1.63 4.08; C10 -2.70 -0.42 2.71; O11 -1.52 -0.93 2.53; C12 -2.94 0.97 2.71; H13 -3.97 1.30 2.81; C14 -1.93 1.93 2.65; C15 -2.25 3.39 2.77; H16 -3.33 3.57 2.86; H17 -1.87 3.92 1.88; H18 -1.73 3.80 3.64; O19 -0.67 1.65 2.52; O(l) 0.20 0.04 0.37; O(l) -3.55 4.46 -0.33; O(l) -5.81 -0.07 0.28"}, "notes": ["Al(acac)(CH3)* is bound differently on the clean face (Al to 3 Al; C to 1 Al; O to 1 Al (×2)), so the two faces' values are of unlike states."], "doubts": ["Some of these results are doubtful; see the notes after them."], "notes_on_the_results": {"doubts": ["Al(acac)(CH3)*, with the layer, moves an atom of the slab by about 1.84 Å, so it doesn't simply lie on the face as that was cut."]}, "run_times": ["a search for a fragment's layers with the learned potential PET-MAD (120 atoms): 2,505 s on 16 vCPUs (AMD EPYC).", "anneals by molecular dynamics, and relaxations with a learned potential, and not DFT (104 atoms): 102 s on one shared H100.", "relaxations with a learned potential, and not DFT, 2 runs (104 to 123 atoms): 1 to 3 s each on one shared H100.", "rev-vdW-DF2 relaxation of a slab in our DFT code, 10 runs (104 to 123 atoms): 111 to 1,266 s each on 16 vCPUs (AMD EPYC, Intel Xeon).", "rev-vdW-DF2 single point on a slab in our DFT code, with a search for lower electronic states, 7 runs (104 to 123 atoms): 46 to 880 s each on 16 vCPUs (AMD EPYC, Intel Xeon).", "a search for a fragment's poses with the learned potential PET-MAD (107 atoms): 413 s on 16 vCPUs (AMD EPYC).", "a search for a fragment's poses among spectators with the learned potential PET-MAD (123 atoms): 1,081 s on 16 vCPUs (AMD EPYC).", "r²SCAN+rVV10 single point on a slab in our DFT code, with a search for lower electronic states, 3 runs (104 to 123 atoms): 159 to 778 s each on 16 vCPUs (AMD EPYC, Intel Xeon).", "optB88-vdW single point on a slab in our DFT code, with a search for lower electronic states, 3 runs (104 to 123 atoms): 53 to 57 s each on 16 vCPUs (AMD EPYC).", "RPBE single point on a slab in our DFT code, with a search for lower electronic states, 3 runs (104 to 123 atoms): 31 to 50 s each on 16 vCPUs (AMD EPYC).", "rev-vdW-DF2 force constants of an adsorbate by finite differences in our DFT code, 4 runs (123 atoms): 945 to 2,184 s each on 16 vCPUs (AMD EPYC, Intel Xeon)."]}